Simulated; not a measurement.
{"formula": "Ba6PtAu2S", "space_group": "R3", "property": "band gap", "method": {"name": "HSE06, without phonons or spin–orbit coupling", "program": "dft", "known_error": "In our tests HSE06 closed several narrow gaps, of up to 0.3 eV, and an optical one of 0.75 eV. A zero can also be false where the real crystal has a lower symmetry."}, "notes": ["The calculation keeps the crystal's symmetry, so it could miss a gap that needs orbitals or charges to order, or atoms to pair."], "structure": {"cell": {"a": 8.015, "c": 22.561}, "sites": [["Ba", "9b", 0.011, 0.3658, 0], ["Ba", "9b", 0.01, 0.6451, 0.5021], ["Pt", "3a", 0, 0, 0.2458], ["Au", "3a", 0, 0, 0.4301], ["Au", "3a", 0, 0, 0.9323], ["S", "3a", 0, 0, 0.745]], "relaxed_in": "r²SCAN", "starting_structure": "a calculated one from the Alexandria database"}, "values": {"band_gap_eV": 0.0, "band_gap_with_spin_orbit_eV": null}, "ground_state": {"method": "r²SCAN", "program": "dft", "energy_above_hull_meV_per_atom": 71, "band_gap_eV": 0.0, "band_gap_with_spin_orbit_eV": 0.0, "magnetic_order": "none"}, "notes_on_the_results": {"notes": ["HSE06 with spin–orbit coupling wasn't run, since so plain a metal would have no gap with it either."]}, "run_times": {"this_property": ["HSE06 single point with band energies (10 atoms, 50 k-points, bands at 9 k-points): 2.9 min on 16 vCPUs (Intel Xeon).", "HSE06 single point (10 atoms, 50 k-points): 30 s on 16 vCPUs (Intel Xeon).", "Together these used 55 vCPU-minutes."]}}